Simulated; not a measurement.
{"formula": "In2O3", "crystal": "In2O3", "space_group": "Ia-3", "property": "how much a point defect lowers the lattice thermal conductivity", "of": {"defect": "Zn on In's site", "site": "24d (0.2838, 0, 0.25)", "charge": 0, "unpaired_electrons": 1, "guest's_distance_from_that_site_in_r²SCAN_Å": 0.04, "masses_amu": {"Zn": 65.4, "In": 114.8}, "1e20_per_cm3_as_percent_of_the_atoms": 0.13}, "series": ["Defects on In's site in In2O3, at a charge of 0, as scatterers of heat", "Zn on In's site in In2O3, at each charge, as a scatterer of heat", "Zn on In's site in different crystals, at a charge of 0, as a scatterer of heat"], "method": {"programs": "VASP 6.6.1 for the forces, phono3py 4.13 for three-phonon scattering and the Boltzmann equation, FourPhonon 1.3 for four-phonon scattering, and our own scripts for the sum over the three lowest branches, isotope scattering (by Tamura's formula), relaxations, force constants and T-matrix", "steps": ["The defect's spin and starting structure were taken from a separate search of ours in VASP, among several structures. By that search's energies in r²SCAN, set against HSE06's band edges, this is its stable charge for Fermi levels from 0.87 to 1.28 eV above the valence-band top, in a gap of 2.61 eV.", "It was relaxed in r²SCAN in supercells of 80 and 160 sites, and from r²SCAN's structure in HSE06 and in PBEsol in 80, each at that method's own lattice constants, with its spin held. Its distances and stretching constants are given for the large supercell in r²SCAN, and for the small one in the other two. ", "In each of those, force constants were calculated for the guest and its first neighbours, and for any far-moved or spin-bearing atoms and their neighbours, by moves of ±0.02 Å, with symmetry used for equivalent atoms. In r²SCAN's small supercell that was done for the nearest 13 atoms, out to about the second neighbours, and every method takes the outer ones' part from there. HSE06 and PBEsol take the change from the small supercell to the large one from r²SCAN. Further out, to about 9 Å, the change in the force constants comes from the defect's strain and the pure crystal's third-order constants.", "Each phonon's rate of scattering is the T-matrix's, which holds to all orders for one defect in an endless crystal (after Mingo and others, 2010). It's averaged over the defect's orientations, multiplied by the concentration, and added to the phonon's other rates. A rate that is given for a frequency is a weighted mean over the phonons within about 12% of it, each scaled to it as the fourth power (or within about 20% and as the square, for the pure crystal's). So near a sharp resonance it can be far from the rate at that very frequency. Mass and bonds interfere, so their separate parts don't add up to the whole. A resonance here is a frequency at which one scattering channel's phase shift rises through an odd multiple of π/2, where that channel scatters as strongly as it can. It may be sharp or very broad, and is counted only if the shift goes on by at least 0.1π before it falls back. The shifts are found with the crystal's spectrum smoothed over about 0.2% of its highest frequency, so a resonance that needs a sharper feature of that spectrum, such as a flat band's edge, isn't counted. In 200 tests on coarser grids of frequencies and wavevectors, 96% gave the same result within 3%. In the others the lowest resonance moved by up to 60%, or was found on only one grid.", "The pure crystal was relaxed in each method, at 0 K and with no thermal expansion. HSE06's was relaxed in r²SCAN with the hybrid's change in the forces and stress added, as found in a supercell of 80 atoms.", "Its harmonic force constants come from moving each atom by ±0.02 Å, in r²SCAN in a supercell of 160 atoms. HSE06's and PBEsol's are those, plus the method's own difference from r²SCAN in 80 atoms. Each supercell has one k-point, away from Γ, and a cutoff of 420 eV. The dipoles' long-range part has VASP's Born charges in PBEsol, and the electronic permittivity in r²SCAN from our DFT code. It's multiplied by 1.06 in HSE06 and 0.88 in PBEsol, as fitted to their distant force constants.", "Its third- and fourth-order constants were fitted to the forces in small, randomly shaken supercells, in r²SCAN and in PBEsol. HSE06 has no fit of its own. It takes r²SCAN's, with the third order multiplied by 1.03, the ratio of the two methods' cubic forces in one shaken supercell.", "The conductivity is the lattice's alone, with three-phonon, four-phonon and natural isotope scattering, and is a mean over directions unless one is named. Relaxation times were summed over a mesh of 343 wavevectors, except in the three lowest branches, which our own script summed over 6,000 distinct ones that crowd towards Γ. There the three- and four-phonon rates are interpolated, with the three-phonon ones near Γ calculated on meshes two and four times as fine. For longer waves than were calculated, both are taken to fall as the square of the frequency. What the full solution of the Boltzmann equation adds to the relaxation times' result was taken from a mesh of 125 wavevectors, and the tunnelling between branches was added."], "known_error": "This method missed our pass mark against measurements at 300 K. For 11 impurities that give few free carriers, r²SCAN's added thermal resistivity is typically off by a factor of 1.6, either way, where the mark was 1.5. The worst three are off by 2.5 to 3, and the conductivity itself typically by 22%. Of 21 pairs of their samples that differ clearly, 15 are in the right order. A twelfth impurity gave no result. No oxide is in that check. The change in the force constants is cut off beyond the nearest atoms, in every method alike. Against r²SCAN's own forces for a frozen sound wave, on ten dopants, that put the bonds' part of the scattering off by about 10% in the middle of the acoustic band, and by a typical factor of 1.5 (2.7 at worst) at the lowest frequencies tested, either way. Against published calculations of 12 defects, r²SCAN's added resistivity is within 40% for nine. For three shallow dopants it's about two to four times smaller than theirs, which we haven't explained."}, "results": {"r²SCAN": {"mean_conductivity_at_300_K_W_per_m_K": {"pure": 12.9, "1e17 per cm³": 12.9, "1e18 per cm³": 12.9, "1e19 per cm³": 12.8, "1e20 per cm³": 11.9, "1e21 per cm³": 8.21}, "defects_per_cm3_that_lower_it_by": {"a tenth": 1.4e+20, "half": "over 1e21"}, "with_1e20_defects_per_cm3": {"fall_at_300_K_percent": 7.7, "added_thermal_resistivity_at_300_K_m_K_per_kW": 6.5, "conductivity_at_300_K_with_part_of_the_scattering_W_per_m_K": {"the change of mass alone": 12.6, "the change of the bonds alone": 11.7}, "other_conductivities_W_per_m_K": {"at 200 K": {"pure": 22.4, "with_defects": 19.4}, "at 400 K": {"pure": 9.29, "with_defects": 8.79}, "at 600 K": {"pure": 6.12, "with_defects": 5.93}, "with boundaries that limit free paths to 20 nm, at 300 K": {"pure": 3.85, "with_defects": 3.6}, "with boundaries that limit free paths to 100 nm, at 300 K": {"pure": 6.41, "with_defects": 5.88}, "with boundaries that limit free paths to 1000 nm, at 300 K": {"pure": 10.1, "with_defects": 9.28}}, "below_which_half_of_the_heat_is_carried_by_relaxation_times_at_300_K": {"frequency_THz": {"pure": 1.6}, "free_path_nm": {"pure": 140}}, "mean_scattering_rates_of_phonons_at_300_K_per_ns": {"0.5 THz": {"by_the_defects": 0.033, "by_their_mass_alone": 0.0029, "by_their_bonds_alone": 0.031, "in_the_pure_crystal": 4.0}, "1 THz": {"by_the_defects": 0.46, "by_their_mass_alone": 0.044, "by_their_bonds_alone": 0.45, "in_the_pure_crystal": 14}, "1.5 THz": {"by_the_defects": 2.1, "by_their_mass_alone": 0.22, "by_their_bonds_alone": 2.2, "in_the_pure_crystal": 30}, "2 THz": {"by_the_defects": 6.3, "by_their_mass_alone": 0.72, "by_their_bonds_alone": 7.7, "in_the_pure_crystal": 52}, "3 THz": {"by_the_defects": 29, "by_their_mass_alone": 4.2, "by_their_bonds_alone": 50, "in_the_pure_crystal": 110}, "4 THz": {"by_the_defects": 39, "by_their_mass_alone": 17, "by_their_bonds_alone": 51, "in_the_pure_crystal": 190}}}, "lowest_resonance": {"frequency_THz": 4.8}, "the_guest's_neighbours": [{"to": "2 O", "distance_Å": 2.03, "stretching_constant_eV_per_Å2": 3.2}, {"to": "2 O", "distance_Å": 2.16, "stretching_constant_eV_per_Å2": 0.7}, {"to": "2 O", "distance_Å": 2.22, "stretching_constant_eV_per_Å2": -0.1}], "In's_neighbours_in_the_pure_crystal": [{"to": "2 O", "distance_Å": 2.14, "stretching_constant_eV_per_Å2": 6.1}, {"to": "2 O", "distance_Å": 2.21, "stretching_constant_eV_per_Å2": 3.6}, {"to": "2 O", "distance_Å": 2.23, "stretching_constant_eV_per_Å2": 3.3}], "principal_stiffnesses_against_moving_that_atom_alone_eV_per_Å2": {"Zn": [5.3, 9.0, 9.6], "In in the pure crystal": [12.9, 16.6, 19.3]}}, "HSE06": {"mean_conductivity_at_300_K_W_per_m_K": {"pure": 12.3, "1e17 per cm³": 12.3, "1e18 per cm³": 12.3, "1e19 per cm³": 11.9, "1e20 per cm³": 9.89, "1e21 per cm³": 5.34}, "defects_per_cm3_that_lower_it_by": {"a tenth": 4.1e+19, "half": 6.6e+20}, "with_1e20_defects_per_cm3": {"fall_at_300_K_percent": 20, "added_thermal_resistivity_at_300_K_m_K_per_kW": 20, "conductivity_at_300_K_with_part_of_the_scattering_W_per_m_K": {"the change of mass alone": 12.1, "the change of the bonds alone": 9.74}, "other_conductivities_W_per_m_K": {"at 200 K": {"pure": 21.1, "with_defects": 14.8}, "at 400 K": {"pure": 8.93, "with_defects": 7.64}, "at 600 K": {"pure": 5.99, "with_defects": 5.43}, "with boundaries that limit free paths to 20 nm, at 300 K": {"pure": 3.85, "with_defects": 3.36}, "with boundaries that limit free paths to 100 nm, at 300 K": {"pure": 6.29, "with_defects": 5.12}, "with boundaries that limit free paths to 1000 nm, at 300 K": {"pure": 9.77, "with_defects": 7.7}}, "below_which_half_of_the_heat_is_carried_by_relaxation_times_at_300_K": {"frequency_THz": {"pure": 1.6}, "free_path_nm": {"pure": 130}}, "mean_scattering_rates_of_phonons_at_300_K_per_ns": {"0.5 THz": {"by_the_defects": 0.15, "by_their_mass_alone": 0.0027, "by_their_bonds_alone": 0.14, "in_the_pure_crystal": 4.2}, "1 THz": {"by_the_defects": 2.2, "by_their_mass_alone": 0.042, "by_their_bonds_alone": 2.2, "in_the_pure_crystal": 14}, "1.5 THz": {"by_the_defects": 11, "by_their_mass_alone": 0.21, "by_their_bonds_alone": 11, "in_the_pure_crystal": 32}, "2 THz": {"by_the_defects": 31, "by_their_mass_alone": 0.67, "by_their_bonds_alone": 32, "in_the_pure_crystal": 55}, "3 THz": {"by_the_defects": 84, "by_their_mass_alone": 4.1, "by_their_bonds_alone": 110, "in_the_pure_crystal": 120}, "4 THz": {"by_the_defects": 59, "by_their_mass_alone": 18, "by_their_bonds_alone": 71, "in_the_pure_crystal": 210}}}, "lowest_resonance": {"frequency_THz": 3.0}, "the_guest's_neighbours": [{"to": "2 O", "distance_Å": 2.09, "stretching_constant_eV_per_Å2": 1.8}, {"to": "2 O", "distance_Å": 2.13, "stretching_constant_eV_per_Å2": 1.8}, {"to": "2 O", "distance_Å": 2.21, "stretching_constant_eV_per_Å2": 0.0}], "In's_neighbours_in_the_pure_crystal": [{"to": "2 O", "distance_Å": 2.13, "stretching_constant_eV_per_Å2": 5.9}, {"to": "2 O", "distance_Å": 2.21, "stretching_constant_eV_per_Å2": 3.4}, {"to": "2 O", "distance_Å": 2.22, "stretching_constant_eV_per_Å2": 3.3}], "principal_stiffnesses_against_moving_that_atom_alone_eV_per_Å2": {"Zn": [5.3, 7.1, 8.0], "In in the pure crystal": [12.9, 16.7, 19.6]}}, "PBEsol": {"mean_conductivity_at_300_K_W_per_m_K": {"pure": 12.2, "1e17 per cm³": 12.2, "1e18 per cm³": 12.2, "1e19 per cm³": 12.1, "1e20 per cm³": 11.3, "1e21 per cm³": 7.79}, "defects_per_cm3_that_lower_it_by": {"a tenth": 1.4e+20, "half": "over 1e21"}, "with_1e20_defects_per_cm3": {"fall_at_300_K_percent": 7.7, "added_thermal_resistivity_at_300_K_m_K_per_kW": 6.8, "conductivity_at_300_K_with_part_of_the_scattering_W_per_m_K": {"the change of mass alone": 12.0, "the change of the bonds alone": 11.1}, "other_conductivities_W_per_m_K": {"at 200 K": {"pure": 21.1, "with_defects": 18.4}, "at 400 K": {"pure": 8.81, "with_defects": 8.34}, "at 600 K": {"pure": 5.85, "with_defects": 5.66}, "with boundaries that limit free paths to 20 nm, at 300 K": {"pure": 3.67, "with_defects": 3.44}, "with boundaries that limit free paths to 100 nm, at 300 K": {"pure": 6.1, "with_defects": 5.59}, "with boundaries that limit free paths to 1000 nm, at 300 K": {"pure": 9.62, "with_defects": 8.8}}, "below_which_half_of_the_heat_is_carried_by_relaxation_times_at_300_K": {"frequency_THz": {"pure": 1.5}, "free_path_nm": {"pure": 130}}, "mean_scattering_rates_of_phonons_at_300_K_per_ns": {"0.5 THz": {"by_the_defects": 0.038, "by_their_mass_alone": 0.0031, "by_their_bonds_alone": 0.035, "in_the_pure_crystal": 4.2}, "1 THz": {"by_the_defects": 0.53, "by_their_mass_alone": 0.048, "by_their_bonds_alone": 0.52, "in_the_pure_crystal": 14}, "1.5 THz": {"by_the_defects": 2.4, "by_their_mass_alone": 0.24, "by_their_bonds_alone": 2.6, "in_the_pure_crystal": 31}, "2 THz": {"by_the_defects": 7.3, "by_their_mass_alone": 0.8, "by_their_bonds_alone": 9.2, "in_the_pure_crystal": 56}, "3 THz": {"by_the_defects": 33, "by_their_mass_alone": 4.5, "by_their_bonds_alone": 51, "in_the_pure_crystal": 120}, "4 THz": {"by_the_defects": 36, "by_their_mass_alone": 18, "by_their_bonds_alone": 49, "in_the_pure_crystal": 190}}}, "lowest_resonance": "none up to 4.6 THz, below which over 90% of the pure crystal's heat is carried", "the_guest's_neighbours": [{"to": "2 O", "distance_Å": 2.03, "stretching_constant_eV_per_Å2": 3.0}, {"to": "1 O", "distance_Å": 2.15, "stretching_constant_eV_per_Å2": 0.9}, {"to": "1 O", "distance_Å": 2.17, "stretching_constant_eV_per_Å2": 0.7}, {"to": "2 O", "distance_Å": 2.21, "stretching_constant_eV_per_Å2": -0.1}], "In's_neighbours_in_the_pure_crystal": [{"to": "2 O", "distance_Å": 2.14, "stretching_constant_eV_per_Å2": 5.8}, {"to": "2 O", "distance_Å": 2.21, "stretching_constant_eV_per_Å2": 3.5}, {"to": "2 O", "distance_Å": 2.23, "stretching_constant_eV_per_Å2": 3.3}], "principal_stiffnesses_against_moving_that_atom_alone_eV_per_Å2": {"Zn": [5.1, 8.7, 9.3], "In in the pure crystal": [12.3, 15.7, 18.3]}}}, "agreement": "At 300 K, 1e20 of these defects per cm³ lower the mean conductivity by 7.7% in r²SCAN, 20% in HSE06 and 7.7% in PBEsol. So the methods disagree on the added resistivity, whose largest value is 3.06 times the smallest. Beside that of the In that it replaces, the guest's mean stiffness is 51% lower in r²SCAN, 58% lower in HSE06 and 50% lower in PBEsol. In every method the change of the bonds alone scatters more than that of mass. The lowest resonance is at 4.8 THz in r²SCAN and 3.0 THz in HSE06, but PBEsol has none in the range that was searched.", "structure": {"host": {"cell_in_Å": {"r²SCAN": {"a": 10.176}, "HSE06": {"a": 10.151}, "PBEsol": {"a": 10.17}}, "sites_in_r²SCAN": [["In", "8a", 0.0, 0.0, 0.0], ["In", "24d", 0.2838, 0.0, 0.25], ["O", "48e", 0.0954, 0.1402, 0.6321]], "starting_structure": "a measured one from the Crystallography Open Database"}, "the_guest's_place_in_r²SCAN_as_fractions_of_the_cell": [0.28, 0.0, 0.25], "nearby_atoms_in_r²SCAN_in_Å_from_the_guest_with_x_along_a_and_y_in_the_plane_of_a_and_b": [["Zn", 0.0, 0.0, 0.0], ["O", -1.46, 0.92, 1.07], ["O", -1.46, -0.92, -1.06], ["O", 1.22, 1.36, 1.15], ["O", 1.22, -1.37, -1.15], ["O", 0.8, 1.35, -1.57], ["O", 0.8, -1.36, 1.57], ["In", -0.29, 2.17, 2.51], ["In", -0.29, -2.18, -2.51], ["In", 2.21, 0.03, -2.52], ["In", 2.21, -0.03, 2.52], ["In", 2.21, 2.52, -0.36], ["In", 2.21, -2.52, 0.36]]}, "notes": {"on all the methods": ["These values are for this defect alone, spread at random, with no clusters or precipitates. The higher concentrations may be far more than the crystal can dissolve.", "Scattering by the defect's spin, or by its hopping between equivalent distortions, is left out.", "In r²SCAN the defect has less symmetry in the small supercell than in the large one. So where HSE06 and PBEsol split neighbours or stiffnesses that are alike in r²SCAN, that's probably their small supercell's doing.", "Spin–orbit coupling is left out.", "In r²SCAN, the added resistivity at 1e20 per cm³ changes by 2.9% without the finest mesh of wavevectors, by relaxation times, and by 25% if the second neighbours' own force constants come from the strain alone. So the change in the bonds reaches far, and some of it probably lies beyond the atoms that were moved.", "The pure crystal's own force constants and scattering rates were calculated once beforehand, in 3,267 core-hours, which the runs below leave out."], "on r²SCAN": ["Its highest filled level lies only 0.24 eV below the lowest empty one of that spin. The force constants are sensitive to that gap, and phonons may also scatter by exciting the electrons, which is left out."], "on PBEsol": ["Its highest filled level lies only 0.15 eV below the lowest empty one of that spin. The force constants are sensitive to that gap, and phonons may also scatter by exciting the electrons, which is left out."]}, "run_times": ["r²SCAN relaxation in VASP, 3 runs (80 to 160 atoms): 464 to 17,936 s each on 32 vCPUs (AMD EPYC, Intel Xeon).", "r²SCAN force constants in VASP, 11 runs (80 to 160 atoms): 696 to 7,062 s each on 32 vCPUs (AMD EPYC, Intel Xeon).", "the change in the force constants, and the supercell's stability, 4 runs: 1 to 2 s each on 4 vCPUs (AMD EPYC, Intel Xeon).", "the T-matrix, and the Boltzmann equation in phono3py, 3 runs: 209 to 340 s each on 16 vCPUs (AMD EPYC).", "the scattering's phase shifts, for any resonances, 3 runs: 91 to 105 s each on 16 vCPUs (AMD EPYC).", "HSE06 relaxation in VASP, 3 runs (80 atoms): 1,699 to 2,773 s each on 32 vCPUs (AMD EPYC, Intel Xeon).", "HSE06 single point, with the orbitals' phases, in VASP (80 atoms): 752 s on 32 vCPUs (AMD EPYC).", "HSE06 force constants in VASP, 7 runs (80 atoms): 2,643 to 4,540 s each on 32 vCPUs (AMD EPYC, Intel Xeon).", "PBEsol relaxation in VASP (80 atoms): 522 s on 16 vCPUs (Intel Xeon).", "PBEsol force constants in VASP, 3 runs (80 atoms): 1,094 to 3,008 s each on 16 vCPUs (AMD EPYC, Intel Xeon)."]}